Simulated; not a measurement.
{"formula": "Ti2Co5GaB2", "space_group": "P4/mbm", "property": "Bader charges", "method": {"name": "r²SCAN, with Bader's analysis of the density", "program": "our DFT code", "known_error": "In our tests on over 100 crystals, our DFT code's and VASP's mean charges of an element differed by 0.01 e in the median, and by about 0.3 e at most, in perchlorates, where our DFT code's match a calculation with all the electrons."}, "notes": ["Sites are numbered by element in the order of the structure's list, and are given only where an element's atoms differ by 0.05 e or more.", "A Bader charge is not an oxidation state: in a salt it's usually smaller, and in an alloy it also counts how the atoms share the space.", "Our own script averages the atoms' charges, and gives any maximum of the density on a bond between two like atoms of a non-metal or metalloid to those atoms.", "Electrons between the atoms, as in an electride, count as an atom's unless the density has a maximum there.", "The remaining notes are on the crystal's structure and ground state.", "r²SCAN puts the magnetic metals Cr, Fe and Co too low in energy beside many of their compounds, so one that has been made can seem unstable, most of all where that element is among its competing phases.", "r²SCAN can give a metal moments that are too large, or that the real one lacks, and can choose the wrong order."], "values": {"mean_charges_e": {"Ti": 1.51, "Co": -0.42, "Ga": 0.13, "B": -0.54}, "charges_of_unlike_sites_e": {"Co1": -0.37, "Co2": -0.43}, "mean_basin_volumes_Å3": {"Ti": 9.1, "Co": 11.7, "Ga": 12.2, "B": 7.8}}, "structure": {"cell": {"a": 8.467, "c": 2.913}, "sites": [["Ti", "4g", 0.1754, 0.6754, 0], ["Co", "2c", 0, 0.5, 0.5], ["Co", "8j", 0.0701, 0.2203, 0.5], ["Ga", "2a", 0, 0, 0], ["B", "4g", 0.3791, 0.8791, 0]], "relaxed_in": "r²SCAN", "starting_structure": "a calculated one from the Alexandria database"}, "ground_state": {"method": "r²SCAN", "program": "our DFT code", "energy_above_hull_meV_per_atom": 51, "magnetic_order": "ferromagnetic"}, "run_times": {"this_property": ["Our DFT code, r²SCAN single point with Bader charges (20 atoms, 500 k-points, spin-polarised): 1.7 min on 16 vCPUs (AMD EPYC)."]}}